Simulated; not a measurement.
{"formula": "VSe", "space_group": "P6_3/mmc", "property": "lattice thermal conductivity", "of": {"temperature_K": 300}, "method": {"name": "the phonons' Boltzmann equation with three-phonon, four-phonon and isotope scattering but none by spins, and wave-like tunnelling between branches, on forces from r²SCAN", "program": "The DFT code, phono3py 4.13 and FourPhonon 1.3, with our own scripts for the force constants", "known_error": "In our test of r²SCAN near 300 K on 44 crystals that are bonded in three dimensions, it lay typically 13% above single crystals' measured values and 50% above polycrystals', and one in ten was off by a factor of 2. None of those was a metal or a magnet, or held hydrogen."}, "notes": ["The conductivity is a mean over directions, for the perfect lattice as it is at 0 K, whether or not that survives to this temperature.", "The force constants were fitted to the forces in 32 randomly displaced supercells, with Born charges found by perturbation theory with PBEsol+U, on the crystal as relaxed in that, with a U of 2.4 eV on V.", "The strongest bonds set the cubic forces' share, which says little of a loosely held atom.", "The carriers' medians are weighted by the heat that each mode carries, and that of the free path needn't be the product of the other two. These medians follow whichever modes still carry the heat, so more scattering can raise them.", "Branches are counted from the lowest at each wavevector.", "The phonons' mesh has 3,971 wavevectors, and a listed mode's share of the heat is that of all its equivalent wavevectors together. The modes nearest Γ also stand for the longer waves that the mesh misses, so their shares, and those of the lowest frequencies, depend on the mesh.", "Tunnelling between branches is in the conductivity, and is left out of the shares of the heat and of the medians.", "The grains' walls are taken to scatter every phonon. The values by axis within one grain have the bulk crystal's tunnelling.", "The heat capacity and the diffusivity too are the vibrations' alone.", "Wavevectors q are in the reciprocal axes of the conventional cell.", "The remaining notes are on the crystal's structure and ground state.", "A non-collinear magnetic order, of which none was calculated, may be lower.", "r²SCAN can choose the wrong magnetic order, or give one to a crystal that really has none."], "caution": "The crystal's structure or ground state is in some doubt; see the notes after the results.", "values": {"conductivity_W_per_m_K": 18, "conductivity_by_axis_W_per_m_K": {"a": 15, "b": 15, "c": 24}, "isotopically_pure_conductivity_W_per_m_K": 19, "conductivity_in_100_nm_grains_W_per_m_K": 13, "conductivity_by_axis_within_one_100_nm_grain_W_per_m_K": {"a": 10, "b": 10, "c": 18}, "frequency_below_which_heat_is_carried_in_100_nm_grains_cm-1": {"50%": 120, "90%": 183}, "percent_of_heat_by_the_lowest_three_branches_in_100_nm_grains": 55, "lattice_thermal_diffusivity_mm2_per_s": 8.6, "isochoric_heat_capacity_MJ_per_m3_K": 2.11, "heat_carriers": {"median_free_path_nm": 24, "median_speed_km_per_s": 2.6, "median_lifetime_ps": 8.5, "percent_of_heat_capacity_that_carries_half_the_heat": 8.0}, "frequency_below_which_heat_is_carried_cm-1": {"50%": 109, "90%": 175}, "percent_of_heat_by_frequency_cm-1": {"0 to 25": 6, "25 to 50": 11, "50 to 75": 11, "75 to 100": 16, "100 to 125": 16, "125 to 150": 15, "150 to 175": 15, "175 to 200": 3, "200 to 225": 5, "over 225": 2}, "percent_of_heat_by_branch": {"1": 22, "2": 14, "3": 26, "4": 12, "5": 11, "6": 7, "7 to 12": 8}, "modes_that_carry_the_most_heat": [{"branch": 3, "at": "q = (1/19, 0, 0)", "equivalent_wavevectors": 6, "frequency_cm-1": 27, "speed_km_per_s": 4.9, "lifetime_ps": 130, "percent_of_heat": 2.8}, {"branch": 1, "at": "q = (1/19, 0, 1/11)", "equivalent_wavevectors": 12, "frequency_cm-1": 19, "speed_km_per_s": 2.5, "lifetime_ps": 220, "percent_of_heat": 2.1}, {"branch": 3, "at": "q = (0, 0, 1/11)", "equivalent_wavevectors": 2, "frequency_cm-1": 24, "speed_km_per_s": 4.7, "lifetime_ps": 210, "percent_of_heat": 1.3}, {"branch": 1, "at": "q = (1/19, 0, 0)", "equivalent_wavevectors": 6, "frequency_cm-1": 14, "speed_km_per_s": 2.5, "lifetime_ps": 210, "percent_of_heat": 1.1}, {"branch": 3, "at": "q = (1/19, 1/19, 0)", "equivalent_wavevectors": 6, "frequency_cm-1": 46, "speed_km_per_s": 4.8, "lifetime_ps": 61, "percent_of_heat": 0.9}, {"branch": 3, "at": "q = (2/19, 1/19, 0)", "equivalent_wavevectors": 12, "frequency_cm-1": 70, "speed_km_per_s": 4.6, "lifetime_ps": 33, "percent_of_heat": 0.8}, {"branch": 3, "at": "q = (1/19, 0, 1/11)", "equivalent_wavevectors": 12, "frequency_cm-1": 41, "speed_km_per_s": 5.5, "lifetime_ps": 15, "percent_of_heat": 0.7}, {"branch": 3, "at": "q = (2/19, 0, 0)", "equivalent_wavevectors": 6, "frequency_cm-1": 53, "speed_km_per_s": 4.7, "lifetime_ps": 48, "percent_of_heat": 0.6}], "heat_capacity_weighted_anharmonic_linewidth_percent_of_frequency": 0.63, "cubic_forces_at_classical_thermal_displacements_percent_of_harmonic": 18, "four_phonon_percent_of_heat_carrying_phonons_scattering": 10, "tunnelling_percent_of_conductivity": 1}, "structure": {"cell": {"a": 3.75, "c": 6.049}, "sites": [["V", "2a", 0, 0, 0], ["Se", "2c", "1/3", "2/3", 0.25]], "relaxed_in": "r²SCAN", "starting_structure": "a measured one from the Crystallography Open Database"}, "ground_state": {"method": "r²SCAN", "program": "dft", "energy_above_hull_meV_per_atom": 0, "magnetic_order": "antiferromagnetic"}, "notes_on_the_results": {"notes": ["The forces are those of the antiferromagnetic state that was calculated, at 0 K. Its spins then have less symmetry than the crystal, so the fit averages the force constants over their domains, and misses the harmonic forces by 7.7%. Heat that the spins carry is left out, and so is their scattering of phonons. That scattering would lower the lattice's part, above all where the spins are disordered. In our test at 300 K, MnF₂, MnO and MnTe, and NiO and Fe₂O₃ with a U, came out at 0.7 to 1.4 times their measured conductivities, but Cr₂O₃ at 3.4 times.", "The conductivity would be 15% higher without four-phonon scattering, and 3% lower in the relaxation-time approximation.", "Our own correction for the longest sound waves, which phono3py's mesh samples poorly, gives 4% of the conductivity.", "By the fitted force constants, the lowest optical mode at Γ is 173 cm⁻¹, moving the atoms mostly perpendicular to c, with 100% of its kinetic energy on Se; and the lowest mode of the waves that double the cell, at M, is 90 cm⁻¹, with 61% of its kinetic energy on Se and 39% on V.", "A separate calculation of its harmonic spectrum, by frozen waves, found no imaginary mode at its own wavevectors.", "The remaining notes are on the crystal's structure and ground state.", "Its volume ends 11% larger than in the measured structure from which it began, which is beyond the usual error.", "In its magnetic order, a distortion strains the crystal by up to 0.9% and shifts atoms by up to 0.08 Å, which is averaged out in the structure that is given.", "Without a U, the gap in r²SCAN of a compound with moments on an open d shell can be several times too narrow."]}, "run_times": {"this_property": ["Drawing of randomly displaced supercells: 1 s on 4 vCPUs (AMD EPYC).", "r²SCAN single point, 36 runs (spin-polarised): from 21 s (48 atoms, 2×2×2 k-mesh) to 2.4 min (80 atoms, 2×2×2 k-mesh) on 16 vCPUs (AMD EPYC), summing to 34 min.", "PBEsol+U single point, 2 runs (16 atoms, spin-polarised): 8 s (36 k-points) and 27 s (150 k-points) on 4 vCPUs (AMD EPYC).", "PBEsol+U relaxation (16 atoms, 36 k-points, spin-polarised, 6 steps): 24 s on 4 vCPUs (AMD EPYC).", "PBEsol+U single point with band energies, 4 runs (16 atoms, 150 k-points, spin-polarised): from 11 s (bands at 15 k-points) to 23 s (bands at 74 k-points) on 16 vCPUs (AMD EPYC), summing to 68 s.", "PBEsol+U DFPT permittivity and Born charges with their ground state (16 atoms, 54 k-points, 360-point k-mesh for the field's response in a reduced basis, spin-polarised): 8.3 min on 32 vCPUs (Intel Xeon).", "phono3py and FourPhonon, phonon Boltzmann transport with three-phonon scattering and randomly sampled four-phonon processes, after a fit of force constants to given forces (4 atoms, 3,971 three-phonon q-points): 4.2 min on 16 vCPUs (AMD EPYC).", "Together these used 15 vCPU-hours."]}}